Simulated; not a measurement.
{"formula": "LaVF5", "space_group": "C2/c", "property": "magnetic ground state among collinear orders", "method": {"name": "r²SCAN+U (U = 1 eV on V)", "program": "dft", "known_error": "On oxides and halides with a U in our tests, it told rightly whether a magnet has a net moment or is an antiferromagnet in 158 of 184, missed measured ordered moments by 0.3 μB on average, and gave an order to 10 of 11 that really have none. Its competing phases and elements may have used any of our builds. Put on one zero, their energies agreed within 0.13 meV per atom in nine of ten, but about one magnetic run in fifty ended in another state."}, "notes": ["The moments are spins alone, and a site's is that within a sphere whose radius is about 0.4 of its atom's shortest bond.", "In our tests on five chlorides and bromides, the gap in r²SCAN with a U was up to 1.5 eV too narrow. We have tested no fluoride, whose gap may be several eV too narrow."], "caution": "Some of these results are doubtful; see the notes after them.", "values": {"magnetic_order": "ferromagnetic", "kind_of_order_is_decided_in_this_method": false, "net_moment_μB_per_formula_unit": 3.0, "magnetisation_T": 0.3, "site_moments_μB": {"V": 2.25}, "list_of_orders": [{"order": "spins opposed in none of the V–V pairs at 4.01 Å and all at 5.85 Å", "energy_meV_per_magnetic_atom": 0.0}, {"order": "parallel spins", "energy_meV_per_magnetic_atom": 0}, {"order": "spins opposed in none of the V–V pairs at 4.01 Å and half at 5.85 Å", "energy_meV_per_magnetic_atom": 0.0}, {"order": "spins opposed in half of the V–V pairs at 4.01 Å and 3/4 at 5.85 Å", "energy_meV_per_magnetic_atom": 0.2}, {"order": "spins opposed in all of the V–V pairs at 4.01 Å and half at 5.85 Å", "energy_meV_per_magnetic_atom": 0.3}]}, "structure": {"cell": {"a": 9.493, "b": 6.835, "c": 8.022, "beta": 115}, "sites": [["La", "4e", 0, 0.4455, 0.25], ["V", "4a", 0, 0, 0], ["F", "4e", 0, 0.091, 0.25], ["F", "8f", 0.0086, 0.3053, 0.969], ["F", "8f", 0.2371, 0.0226, 0.6209]], "relaxed_in": "r²SCAN+U (U = 1 eV on V)", "starting_structure": "a calculated one from the Alexandria database"}, "ground_state": {"method": "r²SCAN+U", "program": "dft", "energy_above_hull_meV_per_atom": 103}, "notes_on_the_results": {"notes": ["By their coarse meshes of k-points, the list's energies can be several meV off.", "The lowest orders that were compared lie within 1 meV per magnetic atom of each other, so in this method the crystal would order only below about 10 K, if at all, unless other pairs of spins couple more strongly.", "The magnetic order is undecided, since the lowest states are too close to rank with confidence. One of them has opposed spins and no net moment, and the values are for another. The pairs that F bridges at over 140° are V–F–V at 4.01 Å (146°).", "This is the lowest state found from ten collinear starts. The list's distances and energies, per V, are from rougher runs with fewer k-points, on the structure relaxed from parallel spins. With the full k-points, and relaxed only where that promised a gain, the best other state lies within 0.1 meV per V of it. In the rougher runs, an opposed order at +0.3 meV per V has a gap in r²SCAN+U that is 0.21 eV wider than parallel spins'. The list leaves out further states, from +0.2 up."]}}